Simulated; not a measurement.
{"formula": "V5Cr", "space_group": "Cmmm", "property": "magnetic ordering temperature, exchange couplings and magnons", "method": {"name": "r²SCAN linear response, with a classical Monte Carlo", "program": "The DFT code and UppASD 6.0.2"}, "notes": ["The spins are turned slightly, with all the electrons free to relax, and the energy is mapped on E = −Σ J e·e over pairs of unit vectors, so a positive J favours parallel spins.", "The response is on a k-mesh of 1,296 points, with 72 empty bands and a smearing of 0.1 eV.", "The model leaves out anisotropy, which can hold a collinear order against a small gain.", "The Curie–Weiss temperature is much rougher than an ordering temperature, and can have the wrong sign where couplings compete.", "A coupling's neighbours are the number of such pairs that an atom of its first site has, on average.", "An element's sites are numbered as they come in the structure.", "The remaining notes are on the crystal's structure and ground state.", "r²SCAN puts the magnetic metals Cr, Fe and Co too low in energy beside many of their compounds, so one that has been made can seem unstable, most of all where that element is among its competing phases.", "r²SCAN can give a metal moments that are too large, or that the real one lacks, and can choose the wrong order."], "caution": "Some of these results are doubtful; see the notes after them.", "values": {"curie_temperature_K": null, "mean_field_temperature_K": null, "curie_weiss_temperature_K": 23, "model_keeps_the_order": false, "magnon_bandwidth_meV": null, "mean_spins_with_what_they_induce_μB": {"Cr": 0.94}, "chief_couplings": [{"pair": "Cr–Cr", "distance_Å": 4.08, "neighbours": 2, "J_meV": 4.0}, {"pair": "Cr–Cr", "distance_Å": 4.28, "neighbours": 2, "J_meV": 0.38}, {"pair": "Cr–Cr", "distance_Å": 4.89, "neighbours": 4, "J_meV": 1.12}, {"pair": "Cr–Cr", "distance_Å": 5.91, "neighbours": 4, "J_meV": -2.12}, {"pair": "Cr–Cr", "distance_Å": 6.5, "neighbours": 8, "J_meV": -0.3}, {"pair": "Cr–Cr", "distance_Å": 7.56, "neighbours": 4, "J_meV": 0.47}, {"pair": "Cr–Cr", "distance_Å": 8.15, "neighbours": 2, "J_meV": 0.47}]}, "structure": {"cell": {"a": 4.077, "b": 8.896, "c": 4.282}, "sites": [["V", "2a", 0, 0, 0], ["V", "4i", 0, 0.3358, 0], ["V", "4j", 0, 0.1617, 0.5], ["Cr", "2c", 0.5, 0, 0.5]], "relaxed_in": "r²SCAN", "starting_structure": "a calculated one from the Alexandria database"}, "ground_state": {"method": "r²SCAN", "program": "dft", "energy_above_hull_meV_per_atom": 20, "magnetic_order": "ferrimagnetic", "kind_of_order_is_decided_in_this_method": false}, "notes_on_the_results": {"notes": ["In this calculation it is a metal. The moments on V1 (0.50 μB) and V3 (0.42 μB) count as induced, and not as spins.", "All of one atom's couplings add up to: Cr +5.97 meV. The model fades them out between 7 and 14 Å, and each sum is of the faded ones, though the chief couplings are given whole. Couplings that aren't listed change these sums markedly.", "Cooled in UppASD, the model ends in another collinear order, 9.0 meV per spin below this order. That gain is 75.1% of the cooled state's energy. In that state the Cr–Cr pairs at 5.91 Å that are parallel in this order have a mean cosine of −1.00, and the Cr–Cr pairs at 6.50 Å that are parallel in this order have a mean cosine of −1.00.", "In a classical Monte Carlo (UppASD) the cooled state orders at 74 K, against 93 K in mean field. Since that state isn't the collinear order that was calculated, neither of its temperatures is given as a value. Couplings from small turns may not hold so far from the calculated order, so they suggest only that turning some spins would lower it. Moments this small change their size as they turn, which the model leaves out, so the temperatures may be wrong by a factor of two or more.", "The remaining notes are on the crystal's structure and ground state.", "The magnetic order is undecided, since the lowest states are too close to rank with confidence."]}, "run_times": {"this_property": ["r²SCAN single point (6 atoms, 200 k-points, spin-polarised, light settings): 29 s on 4 vCPUs (Intel Xeon).", "r²SCAN single point with exchange couplings (6 atoms, 1,296 k-points, spin-polarised): 7.6 min on 16 vCPUs (AMD EPYC).", "UppASD, classical Heisenberg Monte Carlo temperature scan with the model's ground state (1 spin and 71 couplings per cell, supercells of some thousands of spins): 46 s on 16 vCPUs (AMD EPYC).", "Together these used 2.3 vCPU-hours."]}}